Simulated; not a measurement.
{"formula": "ZnWO4", "space_group": "P2/c", "property": "band gap", "method": {"name": "HSE06, without phonons or spin–orbit coupling, but for the values that name the coupling", "program": "dft", "known_error": "In our tests on 35 oxides of early transition metals to which it gave over 4 eV, HSE06's gap was always wider than the measured one, mostly an edge of absorption, by 1.0 eV on average."}, "notes": ["HSE06's band edges were sought on its k-mesh, at points where the ground state's bands lie at or near their edges, and where its own levels pointed to a narrower gap. So a place that symmetry doesn't fix is usually taken from those bands, and is only rough.", "The change that spin–orbit coupling makes to the gap is from HSE06 made self-consistent with it.", "Coordinates of k are in the reciprocal axes of the conventional cell."], "caution": "The crystal's structure or ground state is in some doubt; see the notes after the results.", "values": {"band_gap_eV": 4.41, "gap_type": "indirect, but nearly direct", "valence_top_at": "near k = (0.01, 0.17, 0.28)", "conduction_bottom_at": "zone-boundary point k = (0, 0.5, 0)", "least_direct_gap_eV": 4.44, "least_direct_gap_at": "zone-boundary point k = (0, 0.5, 0)", "band_gap_with_spin_orbit_eV": 4.41, "gap_type_with_spin_orbit": "indirect", "least_direct_gap_with_spin_orbit_eV": 4.44}, "structure": {"cell": {"a": 4.675, "b": 5.725, "c": 4.912, "beta": 90.57}, "sites": [["Zn", "2e", 0, 0.1797, 0.25], ["W", "2f", 0.5, 0.683, 0.25], ["O", "4g", 0.2438, 0.124, 0.5969], ["O", "4g", 0.2832, 0.394, 0.0635]], "relaxed_in": "r²SCAN", "starting_structure": "a measured one from the Crystallography Open Database"}, "ground_state": {"method": "r²SCAN", "program": "dft", "energy_above_hull_meV_per_atom": 0, "band_gap_eV": 3.29, "band_gap_with_spin_orbit_eV": 3.28, "magnetic_order": "none"}, "notes_on_the_results": {"notes": ["The remaining notes are on the crystal's structure and ground state.", "Learned potentials relaxed some other structures of this formula and put them higher, and DFT didn't calculate them, so one may still be lower."]}, "run_times": {"this_property": ["HSE06 single point with band energies, 2 runs (12 atoms): 29 s (36 k-points, bands at 2 k-points) and 79 s (48 k-points, bands at 5 k-points) on 16 vCPUs (Intel Xeon).", "HSE06+SOC single point with band energies (12 atoms, 36 k-points, bands at 2 k-points): 99 s on 16 vCPUs (AMD EPYC).", "Together these used 55 vCPU-minutes."]}}